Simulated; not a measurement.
{"formula": "BaGaIrO6", "space_group": "P312", "property": "phonon spectrum", "method": {"name": "harmonic phonons by finite displacements in r²SCAN", "program": "Our DFT code for the forces and phonopy 4.13 for the interpolation, with our own scripts for the force constants and sums", "known_error": "In our tests of r²SCAN, 11 of 136 crystals with a measured structure had an imaginary mode, and in 7 crystals whose lowest mode was at 20i to 73i cm⁻¹, VASP's lay within 9 cm⁻¹ of it."}, "notes": ["In its magnetic state the force constants repeat in a cell 2 times the primitive one, in which modes are counted.", "The LO–TO splitting is from Born charges and ε∞ found by perturbation theory in our DFT code with PBEsol+U, on the crystal as relaxed in PBEsol+U, with a U of 2.5 eV on Ir, so the longitudinal modes and the highest frequency are less sure than the rest.", "The modes are counted in a larger cell than the crystal's primitive one, and each wave holds several of the crystal's own. So Γ, the zone's boundary and a wave that doubles the cell are here the larger cell's, and no frequency counts as the crystal's value at one of those.", "A negative frequency is an imaginary one.", "Wavevectors q are in the reciprocal axes of the conventional cell.", "The values leave out spin–orbit coupling.", "The remaining notes are on the crystal's structure and ground state.", "With spin–orbit coupling a gap in r²SCAN is usually too narrow, so it needn't be nearer the real one than the gap without.", "The magnetic orders were compared without spin–orbit coupling, which is strong on Ir, and can change which is lowest.", "r²SCAN can choose the wrong magnetic order, or give one to a crystal that really has none."], "caution": "Some of these results are doubtful; see the notes after them.", "structure": {"cell": {"a": 5.2, "c": 5.69}, "sites": [["Ba", "1a", 0, 0, 0], ["Ga", "1d", "1/3", "2/3", 0.5], ["Ir", "1f", "2/3", "1/3", 0.5], ["O", "6l", 0.3986, 0.0117, 0.6914]], "relaxed_in": "r²SCAN", "starting_structure": "a calculated one from the Alexandria database"}, "values": {"has_imaginary_modes": null, "highest_frequency_cm-1": 747, "dispersion_in_the_larger_cell_cm-1": {"(ζ, 0, 0)": {"ζ = 0": [0, 0, 0, 17, 56, 73, 75, 84, 90, 92, 96, 120, 120, 148, 155, 164, 167, 190, 195, 211, 226, 228, 236, 245, 249, 256, 282, 293, 296, 323, 383, 397, 403, 411, 426, 448, 494, 513, 536, 544, 559, 561, 563, 589, 603, 609, 614, 629, 661, 686, 688, 697, 716, 746], "ζ = 1/12*": [-14, 25, 30, 34, 56, 70, 77, 82, 89, 92, 96, 119, 119, 148, 153, 164, 172, 190, 195, 210, 226, 230, 234, 247, 250, 256, 282, 291, 297, 323, 383, 398, 401, 412, 429, 448, 494, 515, 530, 548, 560, 561, 565, 586, 603, 608, 617, 629, 662, 686, 688, 697, 716, 745], "ζ = 1/4*": [19, 47, 57, 59, 66, 68, 77, 77, 91, 95, 103, 112, 119, 150, 161, 167, 184, 195, 203, 211, 216, 234, 240, 252, 254, 258, 277, 281, 304, 321, 382, 390, 406, 417, 440, 446, 493, 510, 528, 549, 564, 569, 576, 580, 602, 606, 624, 626, 665, 680, 690, 696, 715, 735], "ζ = 1/2": [-5, 32, 51, 53, 70, 72, 77, 86, 98, 99, 114, 118, 145, 147, 180, 181, 185, 193, 197, 202, 239, 241, 246, 247, 255, 260, 273, 276, 307, 309, 378, 382, 418, 425, 440, 446, 492, 494, 531, 548, 572, 581, 586, 592, 596, 597, 620, 625, 663, 671, 692, 705, 713, 716]}, "(ζ, ζ, 0)": {"ζ = 0": [0, 0, 0, 17, 56, 73, 75, 80, 91, 92, 96, 120, 120, 147, 155, 164, 167, 190, 191, 195, 226, 227, 236, 246, 250, 261, 276, 293, 298, 323, 382, 402, 404, 411, 426, 445, 499, 516, 536, 544, 551, 559, 561, 589, 603, 609, 614, 628, 671, 686, 687, 697, 716, 746], "ζ = 1/3*": [35, 45, 56, 60, 69, 71, 81, 85, 87, 99, 106, 119, 129, 154, 164, 181, 190, 193, 202, 214, 224, 238, 241, 250, 255, 257, 270, 274, 307, 316, 377, 390, 410, 424, 432, 458, 489, 504, 531, 554, 569, 576, 580, 588, 593, 600, 608, 637, 661, 680, 697, 707, 709, 721], "ζ = 1/2": [-5, 32, 51, 53, 70, 72, 77, 86, 98, 99, 114, 118, 145, 147, 180, 181, 185, 193, 197, 202, 239, 241, 246, 247, 255, 260, 273, 276, 307, 309, 378, 382, 418, 425, 440, 446, 492, 494, 531, 548, 572, 581, 586, 592, 596, 597, 620, 625, 663, 671, 692, 705, 713, 716]}, "(0, 0, ζ)": {"ζ = 0": [0, 0, 0, 17, 56, 73, 75, 76, 86, 92, 111, 120, 132, 147, 155, 164, 167, 179, 190, 196, 226, 230, 236, 242, 248, 254, 272, 291, 294, 323, 382, 394, 403, 411, 426, 455, 492, 504, 536, 543, 544, 559, 561, 589, 603, 609, 614, 641, 657, 686, 695, 706, 716, 746], "ζ = 1/24*": [-5, 8, 10, 18, 56, 72, 75, 76, 86, 92, 112, 120, 133, 147, 155, 164, 167, 179, 189, 195, 226, 230, 236, 242, 248, 254, 272, 291, 294, 323, 382, 394, 403, 411, 426, 455, 492, 504, 536, 543, 544, 560, 561, 589, 603, 609, 613, 641, 656, 686, 696, 706, 716, 746], "ζ = 1/4*": [28, 33, 34, 53, 57, 64, 74, 76, 83, 93, 118, 119, 135, 147, 150, 162, 168, 182, 188, 193, 227, 230, 238, 241, 247, 252, 271, 291, 295, 321, 382, 396, 409, 413, 423, 460, 494, 513, 540, 542, 545, 562, 564, 581, 597, 607, 608, 640, 652, 679, 708, 715, 717, 744], "ζ = 1/2": [37, 44, 46, 51, 70, 70, 72, 76, 79, 92, 112, 129, 132, 144, 150, 160, 171, 184, 186, 190, 227, 232, 233, 241, 246, 251, 271, 289, 296, 320, 383, 398, 412, 416, 422, 464, 495, 524, 541, 544, 550, 562, 568, 570, 591, 607, 608, 637, 646, 672, 716, 718, 729, 736]}}, "density_of_states": {"bin_width_cm-1": 40, "percent_of_modes": [2, 12, 9, 4, 8, 6, 10, 4, 0, 4, 5, 3, 3, 5, 8, 6, 3, 6, 2], "percent_imaginary": "<0.1"}, "mean_frequency_cm-1": null, "zero_point_energy_meV_per_atom": null, "vibrational_entropy_J_per_K_mol_atoms": null, "isochoric_heat_capacity_J_per_K_mol_atoms": null}, "ground_state": {"method": "r²SCAN", "program": "our DFT code", "energy_above_hull_meV_per_atom": 83, "magnetic_order": "antiferromagnetic", "kind_of_order_is_decided_in_this_method": false}, "notes_on_the_results": {"notes": ["The force constants are from frozen waves at 6 distinct wavevectors, on a superlattice that is at least 10 Å across. One more wave was calculated, where the interpolation was imaginary.", "It isn't settled whether any mode is imaginary. The lowest calculated mode is 5i cm⁻¹ at q = (1/2, 0, 0). That mode's stiffness is within the calculation's noise of zero. It has 38% of its kinetic energy on Ba, 29% on Ir and 22% on O, and moves the atoms mostly perpendicular to c. O moves furthest.", "At Γ the optical modes are at 17, 56, 73, 75, 76, 86, 92, 95, 120, 120, 147, 155, 164, 167, 179, 190, 195, 226, 227, 236, 242, 248, 254, 272, 291, 294, 323, 382, 394, 403, 411, 426, 443, 492, 502, 536, 543, 544, 559, 561, 589, 603, 609, 614, 627, 657, 684, 686, 697, 716 and 746 cm⁻¹. That is without the field of a longitudinal wave, with which the highest is 747 cm⁻¹.", "On the zone's boundary, where a wave doubles the cell, the lowest mode at each point is 5i cm⁻¹ at q = (1/2, 0, 0), 37 cm⁻¹ at q = (0, 0, 1/2), 38 cm⁻¹ at q = (1/4, 0, 1/4), 42 cm⁻¹ at q = (1/4, 1/4, 1/4) and 59 cm⁻¹ at q = (1/2, −1/4, 1/4).", "The sums over the modes don't count as values, since they need every mode to be real, which is in doubt. With every imaginary mode taken as a real one of the same size, the sums over the zone give a mean frequency of 341 cm⁻¹, a zero-point energy of 63.4 meV per atom, and at 298 K an entropy of 23.2 and a heat capacity of 19.2 J/(K·mol of atoms). The lowest gap in the spectrum runs from 324 to 376 cm⁻¹.", "The forces are those of its calculated antiferromagnetic order at 0 K.", "The dispersion's lines are in the reciprocal axes of the conventional cell, and run from Γ up to the wave that doubles the cell in which modes are counted, so each point also has the modes that are folded onto it. A point with * is interpolated, which is least sure for the lowest branches, and can make a real mode imaginary. At ζ = 0 the longitudinal modes have their shift for that direction. A mode with * that lies below the lowest calculated one may be the interpolation's own error. The moments make some equivalent directions unlike. Each line is only one of those, and its indices don't say which. Here the interpolation may well make the lowest modes too soft.", "The remaining notes are on the crystal's structure and ground state.", "The magnetic order is undecided, since the states that were compared may fill their orbitals differently.", "In its magnetic order, a distortion strains the crystal by up to 2.9% and shifts atoms by up to 0.10 Å, which is averaged out in the structure that is given.", "The ground state's band edges weren't searched for again with spin–orbit coupling, so its gap with that may be too wide.", "Without a U, the gap in r²SCAN of a compound with moments on an open d shell can be several times too narrow."]}, "run_times": {"this_property": ["Our DFT code, r²SCAN single point, 248 runs (spin-polarised): from 56 s (36 atoms, 128 k-points) to 5.8 min (36 atoms, 144 k-points) on 16 vCPUs (Intel Xeon), summing to 10 h.", "Our DFT code, r²SCAN single point, 27 runs (288 atoms, 18 k-points, spin-polarised): 7.4 to 14 min each on 32 vCPUs (Intel Xeon), summing to 4.8 h.", "Our DFT code, PBEsol+U single point, 5 runs (36 atoms, 18 k-points, spin-polarised): 31 to 60 s each on 4 vCPUs (Intel Xeon), summing to 4.0 min.", "Our DFT code, PBEsol+U single point, 2 runs (36 atoms, spin-polarised): 39 s (96 k-points) and 60 s (75 k-points) on 16 vCPUs (Intel Xeon).", "Our DFT code, PBEsol+U search for the lowest filling of the orbitals (36 atoms, 9 k-points, spin-polarised, light settings): 28 s on 4 vCPUs (Intel Xeon).", "Our DFT code, PBEsol+U relaxation (36 atoms, 45 k-points, spin-polarised, 8 steps): 2.0 min on 16 vCPUs (Intel Xeon).", "Our DFT code, PBEsol+U single point with band energies, 2 runs (36 atoms, 75 k-points, spin-polarised): 64 s (bands at 35 k-points) and 95 s (bands at 108 k-points) on 16 vCPUs (Intel Xeon).", "Our DFT code, PBEsol+U DFPT permittivity and Born charges with their ground state (36 atoms, 75 k-points, further k-points of its own for the field's response, spin-polarised): 8.3 min on 16 vCPUs (Intel Xeon).", "phonopy, phonon spectrum and thermal properties from given force constants (18 atoms): 5 s on 4 vCPUs (AMD EPYC).", "phonopy, phonon density of states from given force constants (18 atoms): 5 s on 4 vCPUs (Intel Xeon).", "phonopy, phonon dispersion from given force constants (18 atoms): 1 s on 4 vCPUs (Intel Xeon).", "Together these used 321 vCPU-hours."]}}